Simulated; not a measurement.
{"material": "Cmcm ZrSi₂(001) on P6₃/mmc Co(10-11)", "family": "joints between two conductors", "design": {"substrate": "Co", "film": "ZrSi2", "fit": 1}, "method": "One abrupt interface between two stoichiometric slabs in vacuum, at 0 K, with the film strained to the substrate. Indices are on the axes of each space group's standard setting. Each crystal was relaxed beforehand in r²SCAN+rVV10 in VASP. The learned potential PET-MAD ranked its faces and endings, and with D3 chose the arrangement, and but for magnetic metals and some other magnets set the film's thinning and inner displacements and each slab's far face, which DFT holds as they are. r²SCAN+rVV10 in our DFT code (PAW, 480 eV, dipole correction) relaxed up to 6 Å on each side of the interface, and the same atoms of each slab alone, for up to three pairs of endings. The values are those of the pair with the highest work of separation less the cost of its two cuts, which is the potential's less what the bare slabs gain in DFT.", "check_against_measurements": {"summary": "The works were compared with published values for 30 pairs. The 6 pairs of solid elements, whose values rest on estimated surface energies, were 0.27 J/m² off (root mean square), but the 24 of a metal on a carbide, nitride or boride, mostly measured as liquid drops and then raised by 28% (the median by which the solid metals' calculated surface energies exceed their liquids' measured surface tensions), were 1.3 J/m² too high on average, and their differences hardly beat predicting none (1.15 against 1.26 J/m²). The work functions of 41 faces, nearly all of elements, were 0.31 eV off, and 0.11 eV too low on average. Works between other compounds, and the distance, are unchecked. About a fifth of the library was added after this comparison: most of its magnets, ordered alloys and semimetals, every crystal of over 24 atoms, and those with Pr, Nd or a noble gas.", "properties": {"work of separation": {"bar": "missed, with an error in a change of 1.18 J/m², against a bar of 0.45 and 1.44 for predicting no change", "least_change_taken_as_resolved": "1.45 J/m²"}, "contact potential": {"bar": "missed, with an error in a change of 0.41 eV, against a bar of 0.30 and 0.82 for predicting no change", "least_change_taken_as_resolved": "0.45 eV"}}}, "warnings": ["Nothing tests how far the two crystals would react in time, or whether this interface could be grown. Other faces, endings or oxygen contents can give very different values."], "caution": "Some of these results are doubtful; see the notes after them.", "substrate": {"formula": "Co", "space_group": "P6_3/mmc", "lattice_lengths_A": [2.466, 2.466, 4.003], "face": "(10-11)", "cells_in_the_ending": 1, "outer_planes_before_relaxing": "Co, Co at 0.3 Å, Co at 1.9 Å, Co at 2.2 Å", "bare_work_function_eV": 4.8}, "film": {"formula": "ZrSi2", "space_group": "Cmcm", "lattice_lengths_A": [3.682, 14.811, 3.664], "face": "(001)", "cells_in_the_ending": 1, "outer_planes_before_relaxing": "ZrSi₂, ZrSi₂ at 1.8 Å", "on_the_relaxed_bare_face": "each element's outermost atom lies at a depth of 0.0 Å for Si and 0.2 Å for Zr", "note": "The lattice lengths are the unstrained crystal's, and the bare levels the strained film's.", "bare_work_function_eV": 4.38}, "fit": "2 cells of ZrSi₂(001) on 5 of Co(10-11), with [100] along [4-51-3], in 55.9 Å² and 112 atoms; the film is strained by +5.0% and −2.2% in the plane and −0.9% along its normal", "values": {"work_of_separation_J_per_m2": 3.53, "shortest_distance_across_A": 2.25, "contact_potential_eV": -0.42}, "standard_errors": {}, "definitions": {"work_of_separation_J_per_m2": "The energy to part the interface into two relaxed slabs, with the film still strained.", "shortest_distance_across_A": "The shortest distance between an atom of the substrate and one of the film.", "contact_potential_eV": "The film's work function less the substrate's, on the bare faces that join."}, "search": ["the learned potential PET-MAD, with D3's dispersion, relaxed 32 placings, and has a work of separation of 4.74 J/m² for this one", "Co ends, before relaxing and in one cell of its face, in Co, Co at 0.3 Å, Co at 1.9 Å, Co at 2.2 Å", "ZrSi₂ ends, before relaxing and in one cell of its face, in ZrSi₂, ZrSi₂ at 1.8 Å", "the potential has no spin, and was given Ni in place of Co", "in the search, ferromagnetic Co kept its bulk's structure throughout"], "other_endings": [], "bonding": "shortest distance across 2.25 Å (Si–Co, the film's atom first); contacts within 1.17 times their covalent radii and 0.7 Å of both atoms' shortest: Si–Co 25.0 per nm² at 2.25–2.62 Å, Zr–Co 12.5 per nm² at 2.46–3.06 Å", "structure": {"cell_A": [[-6.166, -4.537, 0.0], [6.166, -4.537, 0.0], [0.0, 0.0, 38.4]], "symbols": "Co Co Co Co Co Co Co Co Co Co Co Co Co Co Co Co Co Co Co Co Co Co Co Co Co Co Co Co Co Co Co Co Co Co Co Co Co Co Co Co Co Co Co Co Co Co Co Co Co Co Co Co Co Co Co Co Co Co Co Co Co Co Co Co Co Co Co Co Co Co Zr Si Si Zr Si Si Zr Si Si Zr Si Si Zr Si Si Zr Si Si Zr Si Si Zr Si Si Zr Si Si Zr Si Si Zr Si Si Zr Si Si Zr Si Si Zr Si Si", "substrate_atoms": 70, "positions_from_the_learned_potential_A": [[3.7, -5.49, 6.97], [-3.7, -3.05, 7.29], [-2.47, -4.48, 8.86], [-2.47, -2.04, 9.17], [-3.7, -3.47, 10.74], [2.47, -5.58, 11.06], [-2.47, -2.47, 12.63], [3.7, -4.57, 12.94], [2.47, -6.0, 14.51], [-2.47, -3.56, 14.82], [3.7, -4.99, 16.39], [2.47, -7.1, 16.71], [-2.47, -3.99, 18.28], [3.7, -6.09, 18.59], [0.0, -0.95, 6.97], [-1.23, -3.05, 7.29], [0.0, -4.48, 8.86], [-0.0, -2.04, 9.17], [-1.23, -3.47, 10.74], [-1.23, -1.04, 11.06], [0.0, -2.47, 12.63], [-0.0, -0.03, 12.94], [-1.23, -1.46, 14.51], [-0.0, -3.56, 14.82], [0.0, -0.46, 16.39], [-1.23, -2.56, 16.71], [0.0, -3.99, 18.28], [-0.0, -1.55, 18.59], [-3.7, -5.49, 6.97], [1.23, -3.05, 7.29], [2.47, -4.48, 8.86], [2.47, -2.04, 9.17], [1.23, -3.47, 10.74], [1.23, -1.04, 11.06], [2.47, -2.47, 12.63], [-3.7, -4.57, 12.94], [1.23, -1.46, 14.51], [2.47, -3.56, 14.82], [-3.7, -4.99, 16.39], [1.23, -2.56, 16.71], [2.47, -3.99, 18.28], [-3.7, -6.09, 18.59], [1.23, -5.49, 6.97], [-0.0, -7.59, 7.29], [-4.93, -4.48, 8.86], [1.23, -6.58, 9.17], [0.0, -8.01, 10.74], [-0.0, -5.58, 11.06], [1.23, -7.01, 12.63], [1.23, -4.57, 12.94], [0.0, -6.0, 14.51], [1.23, -8.1, 14.82], [1.23, -4.99, 16.39], [-0.0, -7.1, 16.71], [-4.93, -3.99, 18.28], [1.23, -6.09, 18.59], [-1.23, -5.49, 6.97], [3.7, -3.05, 7.29], [4.93, -4.48, 8.86], [-1.23, -6.58, 9.17], [3.7, -3.47, 10.74], [-2.47, -5.58, 11.06], [-1.23, -7.01, 12.63], [-1.23, -4.57, 12.94], [-2.47, -6.0, 14.51], [-1.23, -8.1, 14.82], [-1.23, -4.99, 16.39], [-2.47, -7.1, 16.71], [4.93, -3.99, 18.28], [-1.23, -6.09, 18.59], [2.84, -5.97, 31.2], [-0.54, -1.88, 31.43], [3.12, -3.23, 31.1], [1.66, -1.49, 29.52], [4.84, -5.41, 29.45], [1.47, -4.3, 29.49], [2.83, -5.93, 27.63], [-0.31, -2.07, 27.66], [3.06, -3.14, 27.61], [1.68, -1.51, 25.84], [4.83, -5.39, 25.83], [1.46, -4.3, 25.83], [2.87, -5.92, 24.03], [-0.29, -2.04, 24.01], [3.11, -3.12, 23.99], [1.74, -1.54, 22.15], [-1.09, -1.02, 22.06], [1.29, -4.25, 22.38], [2.78, -5.66, 20.67], [-1.19, -2.91, 19.85], [3.51, -2.88, 19.97], [-0.24, -8.24, 31.2], [-3.62, -4.15, 31.43], [0.04, -5.5, 31.1], [-1.42, -3.76, 29.52], [1.76, -7.68, 29.45], [-1.61, -6.56, 29.49], [-0.26, -8.2, 27.63], [-3.39, -4.34, 27.66], [-0.03, -5.4, 27.61], [-1.4, -3.78, 25.84], [1.75, -7.66, 25.83], [-1.63, -6.57, 25.83], [-0.22, -8.21, 24.01], [-3.42, -4.38, 24.05], [-0.02, -5.44, 24.06], [-1.48, -3.79, 22.34], [-4.29, -3.19, 22.19], [-1.61, -6.56, 22.2], [-0.09, -8.12, 20.46], [-3.57, -4.35, 20.13], [-0.01, -5.16, 20.32]], "relaxed_positions_A": [[3.7, -5.49, 6.97], [-3.7, -3.05, 7.29], [-2.47, -4.48, 8.86], [-2.47, -2.04, 9.17], [-3.7, -3.47, 10.74], [2.47, -5.58, 11.06], [-2.47, -2.47, 12.63], [3.7, -4.57, 12.94], [2.46, -6.0, 14.48], [-2.48, -3.59, 14.83], [3.66, -4.97, 16.32], [2.43, -7.08, 16.65], [-2.52, -3.99, 18.16], [3.76, -6.09, 18.36], [0.0, -0.95, 6.97], [-1.23, -3.05, 7.29], [0.0, -4.48, 8.86], [0.0, -2.04, 9.17], [-1.23, -3.47, 10.74], [-1.23, -1.04, 11.06], [0.0, -2.47, 12.63], [0.0, -0.03, 12.94], [-1.24, -1.47, 14.5], [-0.0, -3.58, 14.81], [-0.04, -0.46, 16.43], [-1.2, -2.6, 16.63], [-0.0, -4.04, 18.24], [-0.01, -1.51, 18.6], [-3.7, -5.49, 6.97], [1.23, -3.05, 7.29], [2.47, -4.48, 8.86], [2.47, -2.04, 9.17], [1.23, -3.47, 10.74], [1.23, -1.04, 11.06], [2.47, -2.47, 12.63], [-3.7, -4.57, 12.94], [1.22, -1.47, 14.51], [2.45, -3.56, 14.82], [-3.73, -5.04, 16.39], [1.23, -2.56, 16.72], [2.45, -4.0, 18.31], [-3.85, -6.11, 18.75], [1.23, -5.49, 6.97], [0.0, -7.59, 7.29], [-4.93, -4.48, 8.86], [1.23, -6.58, 9.17], [0.0, -8.01, 10.74], [0.0, -5.58, 11.06], [1.23, -7.01, 12.63], [1.23, -4.57, 12.94], [0.0, -6.01, 14.51], [1.22, -8.13, 14.83], [1.23, -5.0, 16.39], [-0.04, -7.12, 16.71], [-4.93, -3.93, 18.26], [1.21, -6.09, 18.56], [-1.23, -5.49, 6.97], [3.7, -3.05, 7.29], [4.93, -4.48, 8.86], [-1.23, -6.58, 9.17], [3.7, -3.47, 10.74], [-2.47, -5.58, 11.06], [-1.23, -7.01, 12.63], [-1.23, -4.57, 12.94], [-2.47, -6.01, 14.52], [-1.24, -8.1, 14.82], [-1.23, -5.03, 16.4], [-2.51, -7.1, 16.74], [4.86, -3.99, 18.3], [-1.34, -6.09, 18.63], [2.92, -5.91, 31.3], [-0.46, -1.82, 31.52], [3.2, -3.17, 31.2], [1.74, -1.43, 29.62], [4.92, -5.35, 29.55], [1.54, -4.23, 29.59], [2.9, -5.86, 27.72], [-0.23, -2.01, 27.75], [3.13, -3.07, 27.71], [1.76, -1.44, 25.93], [4.91, -5.33, 25.93], [1.53, -4.23, 25.93], [2.94, -5.88, 24.11], [-0.24, -1.98, 24.09], [3.13, -3.08, 24.07], [1.79, -1.44, 22.24], [-1.05, -0.92, 22.16], [1.44, -4.2, 22.38], [2.91, -5.72, 20.64], [-1.25, -3.05, 19.84], [3.43, -2.92, 20.23], [-0.17, -8.18, 31.3], [-3.55, -4.09, 31.52], [0.12, -5.44, 31.2], [-1.35, -3.7, 29.62], [1.84, -7.62, 29.55], [-1.54, -6.5, 29.59], [-0.18, -8.13, 27.72], [-3.32, -4.28, 27.75], [0.05, -5.34, 27.71], [-1.33, -3.71, 25.93], [1.82, -7.6, 25.93], [-1.55, -6.5, 25.93], [-0.15, -8.16, 24.11], [-3.35, -4.3, 24.13], [0.05, -5.37, 24.12], [-1.4, -3.72, 22.39], [-4.25, -3.11, 22.27], [-1.55, -6.5, 22.26], [-0.04, -8.06, 20.54], [-3.46, -4.31, 20.24], [0.1, -5.14, 20.43]], "largest_force_eV_per_A": 0.067}, "notes_on_the_results": {"warnings": ["The joined cell has rearranged, moving an atom of Si in ZrSi₂ by 1.6 Å, and another search could end elsewhere."]}, "run_times": ["structure search with the learned potential PET-MAD and D3 (112 atoms): 199 s on 16 vCPUs (AMD EPYC).", "r²SCAN+rVV10 relaxation of a slab in our DFT code, 3 runs (42 to 112 atoms): 40 to 655 s each on 16 vCPUs (AMD EPYC, Intel Xeon).", "r²SCAN+rVV10 single point of a slab in our DFT code, 3 runs (42 to 112 atoms): 13 to 734 s each on 16 vCPUs (AMD EPYC)."]}